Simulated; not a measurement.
{"reaction": "[TaO(OH)₄(H₂O)]⁻ + C₃H₄O₄ ⇌ [TaO(C₃H₂O₄)(OH)₂(H₂O)]⁻ + 2 H₂O", "what": "Exchange of hydroxide, oxide or water for C₃H₄O₄, to give Ta(V) with 1 × malonate, at a net charge of −1", "ligand": {"name": "malonate", "as_a_neutral_molecule": "C₃H₄O₄", "SMILES_without_its_movable_protons,_and_with_its_donors_numbered": "[O-:1]C(=[O:2])CC([O-:3])=[O:4]"}, "about": "An equilibrium in water at 25 °C and infinite dilution, of the sort that decides what wet etches, cleans and polishes dissolve and keep in solution. A complex here has one central atom, and is given in its lowest form found, with whatever number of bound waters that has. Ions and ligands are crossed to fill series, so many of these species would really precipitate, polymerise or react further, or form too slowly to be seen, and none of that is considered.", "series": ["Exchange of hydroxide, oxide or water for C₃H₄O₄, to give M(V) with 1 × malonate, at a net charge of −1", "Exchange of hydroxide, oxide or water for L, with a charge of 0, to give Ta(V) with 1 × L, at a net charge of −1", "Exchange of hydroxide, oxide or water for C₃H₄O₄, to give Ta(V) with n × malonate, at a net charge of −1", "Exchange of hydroxide, oxide or water for C₃H₄O₄, to give Ta(V) with 1 × malonate, at a net charge of q"], "method": {"solvent": "There are two models of the water, both inside a continuum. The fuller one gives each solute 12 explicit outer waters, beyond any that are bound to its centre. The other has no outer waters. The continuum has no hydrogen bonds, and hydrates small or highly charged ions too weakly, so without outer waters a reaction that neutralises charge is often too favourable by many powers of ten.", "structures": "The learned potential OrbMol-v2, with a cheap continuum and corrections from DFT, searched the number of bound waters, the donors, the protons' places, the shape and the conformation. The lowest forms were then relaxed in B3LYP-D4 by PySCF, in C-PCM water with SMD's radii, with def2-SVP on H to F, def2-TZVP on heavier atoms (less the main groups' f functions), and diffuse functions on N, chalcogens and halogens. They were ranked by their free energy in ωB97M-V, the main method, less 8 kJ/mol for each bound water, which is our estimate of its gain from outer waters. The lowest was given outer waters, as were any close second and any likely form with one or two more bound waters, which may last only among outer ones. The lowest of those was then taken, by that method and the potential's vibrations, or by DFT's own where those were in doubt. It's used in every method. The model with no outer waters uses the form from which that cluster was begun, which needn't be its own lowest. Except under its clusters, a species is described below as it is with no outer waters.", "outer_waters": "The learned potential searched about 250 arrangements of the outer waters on that form, and B3LYP-D4 relaxed the whole of the likeliest cluster in which the solute keeps its protons and ligands. Its vibrations are from one-sided differences of DFT's forces, less the potential's estimate of their anharmonic error. A solute X has the chemical potential of X(H₂O)₁₂, less that of (H₂O)₁₂ at a twelfth of the liquid's concentration. One minimum so stands for the liquid's many arrangements. Bound waters may come off as it relaxes, which leaves more than 12 outer ones, and those further ones are subtracted at water's own chemical potential. The solute's conformation isn't searched again among the waters, so it may keep an inner hydrogen bond that they would really open. A free ligand, or an ion with only water's ligands, usually has the mean of two or three independent searches. Any CCSD(T) value with outer waters is ωB97M-V's, plus what CCSD(T) changes in the reaction without them, in which each proton is for this counted as H₃O⁺ less H₂O. There is none if a species has another form among the waters.", "free_energies": "All methods share the terms for nuclear motion: a rigid rotor with B3LYP-D4's unscaled harmonic vibrations, from differences of its forces, with Grimme's free-rotor entropy for modes under about 100 cm⁻¹. Small imaginary wavenumbers, which waters' nearly free turns often give, count as real. The terms include the spin's multiplicity and the symmetry number, which for a complex and its clusters is that of its donors on the nearest ideal polyhedron, halved if it's chiral and its ligand isn't. A linear complex has the whole molecule's, if that is larger. Other forms, conformers and orbital degeneracy aren't counted. Solutes are at 1 mol/L, and water is the pure liquid.", "stand_ins": "So it searched again, with a closed-shell element standing in for the centre, for the forms and outer waters of [TaO(OH)₄(H₂O)]⁻, and for the forms and outer waters of [TaO(C₃H₂O₄)(OH)₂(H₂O)]⁻. DFT relaxed both results with the real element, and the second was taken if it was clearly lower or a new form.", "open_forms": "Where one of the free ligand's lowest forms was closed by a hydrogen bond from an acidic OH, its open conformers were searched too, and the lowest was also given outer waters, unless it lay far higher.", "energies": "Final energies are single points by PySCF, in the def2-TZVPD basis with density fitting, in SMD's continuum of water at 25 °C, with SMD18's radii for Br and I and at least 2 Å for each metal. Elements past Kr have def2's scalar-relativistic core potentials, and there is no other relativity, no spin–orbit coupling and no counterpoise correction. The second continuum is C-PCM, with 1.2 times the van der Waals radii (1.32 Å for H, and at least 2.4 Å for metals) and no surface tensions. The values in a vacuum are on the same structures. There most ions with two or more negative charges don't bind their last electrons, which only the basis holds in. CCSD(T) is a composite estimate of its basis limit in a vacuum, with ωB97M-V's solvation energy added: Hartree–Fock in quadruple zeta, MP2's correlation extrapolated from triple and quadruple zeta (both by PySCF), and Psi4's DLPNO-CCSD(T) less its local MP2 in triple zeta, with its normal cut-offs, but for a tight one on pairs and looser ones on triples. The bases are jun-cc-pV(n+d)Z for H, B to F and Al to Cl, cc-pwCVnZ for the d block, and aug-cc-pwCVnZ less its highest diffuse shell for the heavier p block, with core potentials from Cu on. The d block's outer cores and the heavier p block's d shells are correlated, and other cores are frozen. On 14 small reactions of ours, the local approximation was 0.014 eV (0.6% of their mean size) from canonical CCSD(T) on average, and at most 0.04 eV (3%), and bound every complex a little too weakly. The local approximation can err more for a metal's oxo ions than for other species. On seven such reactions it was within 0.04 eV of canonical CCSD(T) for four, and off by 1.0, 2.2 and 2.3 powers of ten for the rest, the last being for HMnO₄'s pKa with no outer waters, which it puts at −2.0 against the canonical −4.3 (about 50% off).", "water": "With outer waters, a water molecule's chemical potential is the step from (H₂O)₁₂ to (H₂O)₁₃, by the means of about 16 searches of each. Without them, it's that of one molecule in the continuum, at 55.34 mol/L.", "properties": "Charges, spins and Wiberg's bond orders are of ωB97M-V's orbitals in SMD, in intrinsic atomic orbitals that are built on the free atoms' Hartree–Fock orbitals. The frontier levels are that calculation's too, where the lowest empty one is often a diffuse state, and the dipole is about the centre of mass.", "tests": "Of 464 species that were searched again with twice the starts, 13 came out over 14 kJ/mol lower with outer waters, which is 2.5 powers of ten in a constant, and 13 as much higher. The largest fall was 25 kJ/mol. Of 925 searches of outer waters on ions that had several, 1 ended over 25 kJ/mol above their middle one, or the lower of two. Such a stray is left out, but wouldn't be noticed in a complex with a ligand, which nearly always has only one. In 189 reactions with no outer waters, ωB97M-V/def2-QZVPPD was 2.9 kJ/mol from the main method on average (4.2% of their free energies' mean size). In 189 reactions with no outer waters, ωB97M-V by Psi4 was 0.9 kJ/mol from the main method on average (1.3% of their free energies' mean size).", "runs": "The runs below include those on rival forms, whose warnings needn't apply to the forms that are used."}, "results": [{"model": "with 12 outer waters", "equation": "[TaO(OH)₄(H₂O)]⁻ + C₃H₄O₄ ⇌ [TaO(C₃H₂O₄)(OH)₂(H₂O)]⁻ + 2 H₂O", "known_error": "We found too few measured constants of this sort to check it. As a rough guide, this is the check of our binding constants. Against 553 binding constants that were measured, or follow from measured constants, ωB97M-V's values with 12 outer waters were 2.5 powers of ten off on average (50% of their mean size), with a mean error of +1.8.", "scatter": "Independent searches of one solute's outer waters scatter by about 6 kJ/mol, which here is a standard deviation of about 1.4 in the value.", "log₁₀ K of exchange": {"ωB97M-V": 10.0, "PBE0-D3(BJ)": 11.0, "r²SCAN-D4": 9.4, "CCSD(T)": 10.8}, "agreement": "The 4 methods agree in sign, and span 1.6, or 16% of ωB97M-V's value. They share the structures and the model of the water, whose errors aren't in that spread."}, {"model": "with no outer waters", "equation": "[TaO(OH)₄(H₂O)]⁻ + C₃H₄O₄ ⇌ [TaO(C₃H₂O₄)(OH)₂(H₂O)]⁻ + 2 H₂O", "known_error": "We found too few measured constants of this sort to check it. As a rough guide, this is the check of our binding constants. Against 553 binding constants that were measured, or follow from measured constants, ωB97M-V's values with no outer waters were 9.3 powers of ten off on average (185% of their mean size), with a mean error of +9.3.", "log₁₀ K of exchange": {"ωB97M-V": 12.4, "PBE0-D3(BJ)": 13.1, "r²SCAN-D4": 12.4, "LC-ωPBE-D3(BJ)": 13.2, "CCSD(T)": 13.1}, "agreement": "The 5 methods agree in sign, and span 0.8, or 6% of ωB97M-V's value. They share the structures and the model of the water, whose errors aren't in that spread.", "in_another_continuum": {"ωB97M-V in C-PCM": 12.7}}], "free_energy's_parts_kJ_per_mol": {"ωB97M-V energy in a vacuum": -107.4, "ωB97M-V SMD solvation": 45.9, "B3LYP-D4 nuclear motion, with spin and symmetry": -9.1, "total with no outer waters": -70.6, "ωB97M-V change to the model with outer waters": 13.3, "total with 12 outer waters": -57.2}, "species": [{"species": "[TaO(OH)₄(H₂O)]⁻", "spin": "singlet", "coordination_number": 6, "shape": "distorted octahedral", "opposite_each_other": ["H₂O and O", "OH and OH", "OH and OH"], "bonds_to_the_centre": [{"donor": "O", "B3LYP-D4_lengths_Å": [1.787], "ωB97M-V_bond_orders": [1.6]}, {"donor": "OH", "B3LYP-D4_lengths_Å": [1.994, 2.007, 2.034, 2.035], "ωB97M-V_bond_orders": [0.76, 0.73, 0.65, 0.65]}, {"donor": "H₂O", "B3LYP-D4_lengths_Å": [2.523], "ωB97M-V_bond_orders": [0.16]}], "ωB97M-V_charges_e": {"Ta": 1.88, "H₂O": 0.1, "OH, on average": -0.53, "O": -0.88}, "most_positive_proton": {"on": "O", "ωB97M-V_charge_e": 0.424, "B3LYP-D4_bond_length_Å": 0.97}, "ωB97M-V_levels_eV": {"highest filled": -10.027, "lowest empty": 0.773}, "ωB97M-V_dipole_D": 13.28, "ωB97M-V_SMD_solvation_energy_kJ_per_mol": -378.6, "CCSD_T1_diagnostic": 0.0188, "B3LYP-D4_zero_point_energy_kJ_per_mol": 201.5, "symmetry_number": 4, "searched": {"relaxations by the learned potential": 528, "constitutions ranked by DFT": 20, "forms that DFT began to relax": 14}, "other_forms": [{"form": "[Ta(OH)₆]⁻", "spin": "singlet", "shape": "octahedral", "donors": {"OH": 6}, "free_energy_above_it_with_no_outer_waters_kJ_per_mol": {"ωB97M-V": -2.2, "PBE0-D3(BJ)": 0.2, "r²SCAN-D4": -2.7, "LC-ωPBE-D3(BJ)": -3.8}}, {"form": "[TaO(OH)₄]⁻", "spin": "singlet", "shape": "trigonal bipyramidal", "donors": {"OH": 4, "O": 1}, "free_energy_above_it_with_no_outer_waters_kJ_per_mol": {"ωB97M-V": -0.4, "PBE0-D3(BJ)": -6.9, "r²SCAN-D4": -1.3, "LC-ωPBE-D3(BJ)": -3.8}}], "forms_compared_with_outer_waters": {"about": "Each is from its own search, and as DFT left it. Their free energies are by ωB97M-V and the learned potential's vibrations, and are unsure by about 10 kJ/mol. ", "forms": [{"form": "[TaO(OH)₄(H₂O)]⁻", "spin": "singlet", "shape": "octahedral", "donors": {"H₂O": 1, "OH": 4, "O": 1}, "free_energy_kJ_per_mol": 0}, {"form": "[Ta(OH)₆]⁻", "spin": "singlet", "shape": "octahedral", "donors": {"OH": 6}, "free_energy_kJ_per_mol": 18}]}, "its_clusters_with_outer_waters": [{"hydrogen_bonds_given_to_the_outer_waters": 6, "hydrogen_bonds_taken_from_them": 7, "ωB97M-V_charge_on_them_e": -0.27, "B3LYP-D4_bonds_to_the_centre_Å": {"O": [1.789], "OH": [1.971, 2.011, 2.039, 2.081], "H₂O": [2.426]}, "ωB97M-V_chemical_potential_less_that_with_no_outer_waters_kJ_per_mol": -10.8}, {"hydrogen_bonds_given_to_the_outer_waters": 4, "hydrogen_bonds_taken_from_them": 7, "ωB97M-V_charge_on_them_e": -0.29, "B3LYP-D4_bonds_to_the_centre_Å": {"O": [1.802], "OH": [1.969, 2.004, 2.025, 2.089], "H₂O": [2.365]}, "ωB97M-V_chemical_potential_less_that_with_no_outer_waters_kJ_per_mol": -11.0}]}, {"species": "C₃H₄O₄", "spin": "singlet", "the_ligands'_movable_protons_are_on": {"carboxyl O": 2}, "most_positive_proton": {"on": "O", "ωB97M-V_charge_e": 0.434, "B3LYP-D4_bond_length_Å": 0.977}, "ωB97M-V_most_negative_donor's_charge_e": -0.59, "ωB97M-V_levels_eV": {"highest filled": -10.992, "lowest empty": 0.852}, "ωB97M-V_dipole_D": 4.01, "ωB97M-V_SMD_solvation_energy_kJ_per_mol": -56.5, "CCSD_T1_diagnostic": 0.0157, "B3LYP-D4_zero_point_energy_kJ_per_mol": 200.4, "symmetry_number": 1, "searched": {"relaxations by the learned potential": 352, "constitutions ranked by DFT": 2, "forms that DFT began to relax": 8}, "other_forms": [{"form": "C₃H₄O₄", "spin": "singlet", "the_ligands'_movable_protons_are_on": {"carboxyl O": 2}, "conformation": "closed by a hydrogen bond from an acidic OH to another of its oxygens", "free_energy_above_it_with_no_outer_waters_kJ_per_mol": {"ωB97M-V": -3.6, "PBE0-D3(BJ)": -7.9, "r²SCAN-D4": -8.0, "LC-ωPBE-D3(BJ)": -5.3}}], "forms_compared_with_outer_waters": {"about": "Each is from its own search, and as DFT left it. Their free energies are by ωB97M-V and the learned potential's vibrations, and are unsure by about 10 kJ/mol. ", "forms": [{"form": "C₃H₄O₄", "spin": "singlet", "the_ligands'_movable_protons_are_on": {"carboxyl O": 2}, "free_energy_kJ_per_mol": 0}, {"form": "C₃H₄O₄", "spin": "singlet", "the_ligands'_movable_protons_are_on": {"carboxyl O": 2}, "conformation": "closed by a hydrogen bond from an acidic OH to another of its oxygens", "free_energy_kJ_per_mol": 7}]}, "its_clusters_with_outer_waters": [{"hydrogen_bonds_given_to_the_outer_waters": 2, "hydrogen_bonds_taken_from_them": 4, "ωB97M-V_charge_on_them_e": 0.11, "ωB97M-V_chemical_potential_less_that_with_no_outer_waters_kJ_per_mol": 4.6}, {"hydrogen_bonds_given_to_the_outer_waters": 2, "hydrogen_bonds_taken_from_them": 5, "ωB97M-V_charge_on_them_e": 0.05, "ωB97M-V_chemical_potential_less_that_with_no_outer_waters_kJ_per_mol": -3.6}, {"hydrogen_bonds_given_to_the_outer_waters": 2, "hydrogen_bonds_taken_from_them": 3, "ωB97M-V_charge_on_them_e": 0.13, "ωB97M-V_chemical_potential_less_that_with_no_outer_waters_kJ_per_mol": 4.9}]}, {"species": "[TaO(C₃H₂O₄)(OH)₂(H₂O)]⁻", "spin": "singlet", "coordination_number": 6, "shape": "distorted octahedral", "opposite_each_other": ["H₂O and O", "OH and carboxyl O of C₃H₂O₄", "OH and carboxyl O of C₃H₂O₄"], "bonds_to_the_centre": [{"donor": "carboxyl O of C₃H₂O₄", "B3LYP-D4_lengths_Å": [2.101, 2.104], "ωB97M-V_bond_orders": [0.48, 0.48]}, {"donor": "O", "B3LYP-D4_lengths_Å": [1.764], "ωB97M-V_bond_orders": [1.73]}, {"donor": "OH", "B3LYP-D4_lengths_Å": [1.965, 1.966], "ωB97M-V_bond_orders": [0.81, 0.82]}, {"donor": "H₂O", "B3LYP-D4_lengths_Å": [2.427], "ωB97M-V_bond_orders": [0.19]}], "ωB97M-V_charges_e": {"Ta": 1.89, "C₃H₂O₄": -1.33, "OH, on average": -0.45, "H₂O": 0.13, "O": -0.79}, "most_positive_proton": {"on": "O", "ωB97M-V_charge_e": 0.433, "B3LYP-D4_bond_length_Å": 0.971}, "ωB97M-V_levels_eV": {"highest filled": -10.079, "lowest empty": 0.752}, "ωB97M-V_dipole_D": 9.69, "ωB97M-V_SMD_solvation_energy_kJ_per_mol": -327.6, "CCSD_T1_diagnostic": 0.0189, "B3LYP-D4_zero_point_energy_kJ_per_mol": 279.6, "symmetry_number": 1, "searched": {"relaxations by the learned potential": 1320, "constitutions ranked by DFT": 134, "forms that DFT began to relax": 28}, "other_forms": [{"form": "[Ta(C₃H₂O₄)(OH)₄]⁻", "spin": "singlet", "shape": "octahedral", "donors": {"carboxyl O of C₃H₂O₄": 2, "OH": 4}, "free_energy_above_it_with_no_outer_waters_kJ_per_mol": {"ωB97M-V": -4.6, "PBE0-D3(BJ)": -4.9, "r²SCAN-D4": -8.3, "LC-ωPBE-D3(BJ)": -7.3}}, {"form": "[TaO(C₃H₂O₄)(OH)₂]⁻", "spin": "singlet", "shape": "square pyramidal", "donors": {"carboxyl O of C₃H₂O₄": 2, "OH": 2, "O": 1}, "free_energy_above_it_with_no_outer_waters_kJ_per_mol": {"ωB97M-V": 13.4, "PBE0-D3(BJ)": 6.6, "r²SCAN-D4": 12.9, "LC-ωPBE-D3(BJ)": 9.4}}], "B3LYP-D4_harmonic_wavenumbers_cm⁻¹": "69i 43 52 84 102 132 145 156 178 185 214 237 246 249 251 273 318 333 352 400 449 493 540 556 578 611 648 668 717 805 888 966 971 985 1169 1294 1314 1387 1397 1572 1639 1667 3042 3163 3750 3808 3816 3828", "B3LYP-D4_atoms_Å": "Ta 0.000 0.000 0.000; O 1.601 -0.744 -1.146; C 2.117 -1.910 -1.390; O 3.027 -2.070 -2.206; C 1.584 -3.088 -0.591; C 0.075 -3.141 -0.415; O -0.532 -2.027 -0.147; O -0.524 -4.216 -0.495; H 2.008 -2.987 0.426; H 1.948 -4.029 -1.018; O 0.587 1.802 -0.521; O -1.894 0.382 0.360; O -0.949 -0.044 -2.233; O 0.704 -0.040 1.618; H 0.437 2.110 -1.427; H -2.211 0.413 1.274; H -1.664 0.591 -2.399; H -0.316 0.081 -2.958", "forms_compared_with_outer_waters": {"about": "Each is from its own search, and as DFT left it. Their free energies are by ωB97M-V and the learned potential's vibrations, and are unsure by about 10 kJ/mol. ", "forms": [{"form": "[TaO(C₃H₂O₄)(OH)₂(H₂O)]⁻", "spin": "singlet", "shape": "octahedral", "donors": {"carboxyl O of C₃H₂O₄": 2, "OH": 2, "H₂O": 1, "O": 1}, "free_energy_kJ_per_mol": 0}, {"form": "[Ta(C₃H₂O₄)(OH)₄]⁻", "spin": "singlet", "shape": "octahedral", "donors": {"carboxyl O of C₃H₂O₄": 2, "OH": 4}, "free_energy_kJ_per_mol": 2}]}, "its_clusters_with_outer_waters": [{"hydrogen_bonds_given_to_the_outer_waters": 4, "hydrogen_bonds_taken_from_them": 8, "ωB97M-V_charge_on_them_e": -0.2, "B3LYP-D4_bonds_to_the_centre_Å": {"carboxyl O of C₃H₂O₄": [2.093, 2.104], "O": [1.775], "OH": [1.959, 1.97], "H₂O": [2.378]}, "ωB97M-V_chemical_potential_less_that_with_no_outer_waters_kJ_per_mol": -13.7}], "the_first_cluster's_B3LYP-D4_atoms_Å": "Ta 0.000 0.000 0.000; O 1.655 -0.988 -0.844; C 2.203 -2.148 -0.748; O 3.069 -2.526 -1.556; C 1.806 -3.041 0.411; C 0.330 -3.057 0.773; O -0.331 -1.952 0.678; O -0.191 -4.105 1.174; H 2.332 -2.642 1.298; H 2.162 -4.063 0.244; O 0.370 1.544 -1.148; O -1.902 0.378 0.345; O -0.926 -0.990 -1.953; O 0.771 0.621 1.473; H 0.005 1.628 -2.060; H -2.100 1.135 0.958; H -1.718 -0.456 -2.203; H -0.326 -0.933 -2.755; O -0.858 1.798 -3.625; H -1.737 1.524 -3.279; H -0.974 2.693 -3.978; O -4.986 -1.121 -1.947; H -4.641 -1.333 -1.039; H -4.758 -1.894 -2.486; O 4.230 -5.045 -1.462; H 4.889 -5.035 -2.171; H 3.821 -4.150 -1.490; O -2.011 -3.549 -2.245; H -2.705 -3.434 -2.912; H -1.620 -2.653 -2.131; O -0.347 3.806 0.267; H -0.696 4.457 -0.360; H -0.068 3.037 -0.288; O -3.025 0.796 -2.199; H -3.788 0.169 -2.230; H -2.774 0.831 -1.249; O 0.484 -0.618 -4.172; H 0.204 0.319 -4.188; H 1.462 -0.618 -4.032; O 1.665 -1.011 3.512; H 1.578 -0.503 4.331; H 1.339 -0.405 2.805; O -3.931 -1.515 0.528; H -3.175 -0.884 0.497; H -3.525 -2.416 0.531; O -2.879 -4.068 0.332; H -2.641 -3.956 -0.619; H -2.004 -4.101 0.776; O -2.243 2.606 1.853; H -1.607 3.131 1.304; H -3.106 3.024 1.714; O 3.193 -0.792 -3.705; H 3.219 -1.422 -2.944; H 3.660 -1.243 -4.424"}], "run_times": ["a search by a learned potential (OrbMol-v2, with a cheap continuum), with single points by B3LYP-D4 in C-PCM water in PySCF, 3 runs (3 to 13 atoms): 18 to 197 s each on 8 vCPUs (AMD EPYC).", "relaxation of the likeliest forms by B3LYP-D4 in C-PCM water, in PySCF, 8 runs (13 to 21 atoms): 68 to 920 s each on 8 vCPUs (AMD EPYC, Intel Xeon).", "a search by a learned potential (OrbMol-v2, with a cheap continuum), with single points and forces by B3LYP-D4 in C-PCM water in PySCF, 2 runs (11 to 16 atoms): 156 to 181 s each on 8 vCPUs (AMD EPYC, Intel Xeon).", "a search by a learned potential (OrbMol-v2, with a cheap continuum and a closed-shell stand-in for the centre), with single points by B3LYP-D4 in C-PCM water in PySCF (13 atoms): 87 s on 8 vCPUs (AMD EPYC).", "a search by a learned potential (OrbMol-v2, with a cheap continuum and a closed-shell stand-in for the centre), with single points and forces by B3LYP-D4 in C-PCM water in PySCF (16 atoms): 122 s on 8 vCPUs (AMD EPYC).", "relaxation of the likeliest forms by B3LYP-D4 in C-PCM water, in PySCF, 4 runs (3 to 11 atoms): 17 to 144 s each on 4 vCPUs (AMD EPYC).", "vibrations by B3LYP-D4 in C-PCM water, in PySCF, 4 runs (3 to 11 atoms): 5 to 209 s each on 4 vCPUs (AMD EPYC, Intel Xeon).", "def2-TZVPD single points in PySCF, in four functionals in SMD water, and in ωB97M-V also in C-PCM and a vacuum, 23 runs (3 to 21 atoms): 11 to 1,229 s each on 4 vCPUs (AMD EPYC, Intel Xeon).", "vibrations by B3LYP-D4 in C-PCM water, in PySCF, 5 runs (13 to 18 atoms): 173 to 471 s each on 16 vCPUs (AMD EPYC, Intel Xeon).", "a search for forms with more bound waters by a learned potential (OrbMol-v2, with a cheap continuum), with single points by B3LYP-D4 in C-PCM water in PySCF, 2 runs (16 to 21 atoms): 44 to 67 s each on 8 vCPUs (AMD EPYC).", "a search of outer waters by a learned potential (OrbMol-v2, with a cheap continuum), 12 runs (47 to 54 atoms): 757 to 1,200 s each on 32 vCPUs (AMD EPYC).", "relaxation with outer waters by B3LYP-D4 in C-PCM water, in PySCF, 18 runs (47 to 54 atoms): 398 to 1,427 s each on 16 vCPUs (AMD EPYC, Intel Xeon).", "a search of outer waters by a learned potential (OrbMol-v2, with a cheap continuum), with a closed-shell stand-in for the centre, 6 runs (49 to 54 atoms): 1,105 to 1,623 s each on 32 vCPUs (AMD EPYC).", "def2-TZVPD single points in PySCF, in three functionals in SMD water, 10 runs (47 to 49 atoms): 655 to 1,106 s each on 16 vCPUs (AMD EPYC, Intel Xeon).", "vibrations with outer waters by B3LYP-D4 in C-PCM water, in PySCF, 10 runs (47 to 54 atoms): 1,273 to 2,318 s each on 32 vCPUs (AMD EPYC).", "a search by a learned potential (OrbMol-v2, with a cheap continuum), with single points by B3LYP-D4 in C-PCM water in PySCF (24 atoms): 325 s on 16 vCPUs (AMD EPYC).", "a search by a learned potential (OrbMol-v2, with a cheap continuum), with single points and forces by B3LYP-D4 in C-PCM water in PySCF, 2 runs (24 atoms): 535 to 661 s each on 16 vCPUs (AMD EPYC).", "a search by a learned potential (OrbMol-v2, with a cheap continuum and a closed-shell stand-in for the centre), with single points by B3LYP-D4 in C-PCM water in PySCF (24 atoms): 297 s on 16 vCPUs (AMD EPYC).", "a search by a learned potential (OrbMol-v2, with a cheap continuum and a closed-shell stand-in for the centre), with single points and forces by B3LYP-D4 in C-PCM water in PySCF, 2 runs (24 atoms): 371 to 403 s each on 16 vCPUs (AMD EPYC).", "def2-TZVPD single points in PySCF, in three functionals in SMD water, 2 runs (54 atoms): 951 to 1,050 s each on 32 vCPUs (AMD EPYC, Intel Xeon)."]}